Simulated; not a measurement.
{"formula": "Ga3AlAs4", "space_group": "P-43m", "property": "point defect", "of": {"defect": "Si on Ga's site"}, "method": {"name": "r²SCAN supercell at one k-point, searched from several starting structures in PBEsol, corrected for its size, and set against HSE06's band edges, with the energies of the states that are stable or nearly so from a larger supercell of 96 atoms", "program": "VASP 6.6.1, with our DFT code for the band edges and the permittivity, and pydefect 0.10.1 for the correction", "known_error": "Twenty donors' levels were 0.15 eV from measured ones on average, but the seven deeper than 0.1 eV were 0.4 off and the worst 1.4; formation energies were 0.5 eV off for Schottky and Frenkel pairs, nearly all in halides, and a like calculation of neutral oxygen vacancies was 0.8 eV off; those tests had no larger supercell."}, "notes": ["Charges from +1 to −1 were calculated, in a supercell of 48 atoms whose images lie 9.8 Å apart. There, at one mean-value k-point, away from Γ, VASP relaxed nine defect structures with PBEsol, and then, with r²SCAN, the best at each charge that the defect held. A relaxation stops, often at its first step in the second functional, once it is predicted to gain under 4 meV more in the first or 8 meV in the second, and that gain is counted. One that runs out of steps may have up to 50 meV left. The size correction (after Kumagai and Oba) uses a static permittivity of 12.6.", "A DX centre isn't ruled out, since the search has missed that deep state of charge −1 in other such donors. Only the nearest neighbours are listed, so longer bonds may be left out.", "The remaining notes are on the crystal's structure and ground state.", "The gap in r²SCAN is typically 20 to 30% too narrow, by our tests."], "values": {"host_band_gap_eV": 1.66, "stable_charges": [1, 0], "transition_levels": [{"charges": "+1/0", "above_valence_band_eV": 1.65, "below_conduction_band_eV": 0.01, "kind": "shallow donor"}], "formation_energy_with_fermi_level_at_valence_band_top_eV": {"+1": -0.43, "0": 1.23, "-1": 3.35}, "formation_energy_with_fermi_level_in_mid_gap_eV": 0.4, "growth_for_these_energies": {"favours_the_defect": "most", "chemical_potentials_from_elements_at_0_K_eV": {"Si": 0.0, "Ga": -0.66}, "in_equilibrium_with": ["solid AlAs from the Materials Project", "solid SiAs (structure by analogy)"]}}, "structure": {"cell": {"a": 5.671}, "sites": [["Ga", "3c", 0, 0.5, 0.5], ["Al", "1a", 0, 0, 0], ["As", "4e", 0.2498, 0.2498, 0.2498]], "relaxed_in": "r²SCAN", "starting_structure": "an ordered model of a disordered alloy, made by putting other elements into a structure from the Materials Project or the Crystallography Open Database and relaxing it with the learned potential PET-OMat"}, "ground_state": {"method": "r²SCAN", "program": "our DFT code", "energy_above_hull_meV_per_atom": 3, "magnetic_order": "none"}, "notes_on_the_results": {"notes": ["Aligned by the mean electrostatic potential, HSE06's valence-band top lies 0.18 eV below r²SCAN's, and its conduction-band bottom 0.20 eV above r²SCAN's, whose gap is 1.28 eV with the supercell's settings. Unless it is said below, a deep level stays put while those edges move, so its depth changes by that edge's shift.", "With r²SCAN, VASP also relaxed the states that are stable or nearly so in a larger supercell, of 96 atoms whose images lie 13.9 Å apart, and corrected them likewise. That changed their energies by +0.01 eV at +1. The results include those changes, while the structures and any other state's energy are the first cell's. Counting from the valence-band top, the first cell alone gave (+1/0) shallow, under 0.01 eV from the conduction-band bottom by a hydrogen-like model.", "The level (+1/0) is shallow: no deeper state of its electron was found by a search that began in PBEsol, and a hydrogen-like model with a calculated band mass of 0.099 free-electron masses binds it by under 0.01 eV. No negative state was found to be stable in the gap (though the crossing (+1/−1) lies only 0.23 eV inside the conduction band).", "At a charge of +1, it has 4 As at 2.39 Å, where Ga had 4 As at 2.46 Å.", "At a charge of −1 it or the atoms near it can rearrange, but the best such structure that was found misses being stable by 0.47 eV where it comes nearest: it has 3 As at 2.41 Å and 1 Al at 2.78 Å, where Ga had 4 As at 2.46 Å, and lies 1.4 Å off the site.", "These energies put the crystal 3 meV per atom above its competing phases of other formulas, which is within the functional's error, so it is taken as level with them, which narrows the chemical potentials' range or fixes them.", "With the Fermi level less than 0.43 eV above the valence-band top its energy is below zero, so it would form until it had pushed the Fermi level back."]}, "run_times": {"this_property": ["Our DFT code, r²SCAN single point (8 atoms, 54 k-points): 5 s on 4 vCPUs (AMD EPYC).", "Our DFT code, HSE06 single point with band energies (8 atoms, 5×5×5 k-mesh, bands at 1 k-point): 34 s on 16 vCPUs (AMD EPYC).", "Our DFT code, r²SCAN single point with band energies (8 atoms, 5×5×5 k-mesh, bands at 4 k-points): 5 s on 4 vCPUs (AMD EPYC).", "Our DFT code, r²SCAN DFPT Γ-point phonons, permittivity and Born charges with their ground state (8 atoms, 128 k-points, 432-point k-mesh for the density and further k-points of its own for the field's response): 35 s on 16 vCPUs (AMD EPYC).", "pydefect, finite-size charge corrections, 9 runs: 2 to 3 s each on 4 vCPUs (AMD EPYC), summing to 21 s.", "Its runs, timed or not, include those on the perfect crystal, and any on an element, but not those behind its hull of competing phases."]}}